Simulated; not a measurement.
{"formula": "MnCrS4", "space_group": "C2/m", "property": "magnetic ground state among collinear orders", "method": {"name": "r²SCAN+rVV10", "program": "dft", "known_error": "On metals of V to Ni other than oxides and halides in our tests, it told rightly whether a magnet has a net moment or is an antiferromagnet in 82 of 96, made strong magnets' net moments 14% too large on average, and gave moments to 13 of 22 that have no magnetic order. Its competing phases and elements may have used one too. Put on one zero, their energies agreed within 0.13 meV per atom in nine of ten, but about one magnetic run in fifty ended in another state."}, "notes": ["The moments are spins alone, and a site's is that within a sphere whose radius is about 0.4 of its atom's shortest bond.", "A label such as S1 counts that element's sites, in the structure's order.", "The polarisation is averaged over about 0.1 eV.", "Moments that are too large can reverse the polarisation's sign, as they do in iron.", "In our tests, without rVV10, r²SCAN made most magnetic metals' net moments too large, a few by over half. A weak moment can be several times too large, and even a large one may not be real.", "Without a U, r²SCAN+rVV10 can turn an insulating sulfide or selenide with moments into a metal, as r²SCAN did GaV₄S₈ in our tests, though most such metals had no gap in HSE06 either."], "caution": "Some of these results are doubtful; see the notes after them.", "structure": {"cell": {"a": 12.137, "b": 3.373, "c": 5.846, "beta": 118.65}, "sites": [["Mn", "2a", 0, 0, 0], ["Cr", "2d", 0, 0.5, 0.5], ["S", "4i", 0.1234, 0, 0.4532], ["S", "4i", 0.3772, 0, 0.0409]], "relaxed_in": "r²SCAN+rVV10", "starting_structure": "a calculated one from the Alexandria database"}, "values": {"magnetic_order": "ferromagnetic", "kind_of_order_is_decided_in_this_method": true, "net_moment_μB_per_formula_unit": 5.16, "magnetisation_T": 0.57, "site_moments_μB": {"Mn": 3.04, "Cr": 2.52, "S1": -0.19, "S2": -0.17}, "spin_polarisation_at_fermi_level_percent": 74, "list_of_orders": [{"order": "parallel spins", "energy_meV_per_magnetic_atom": 0}, {"order": "spins opposed in none of the Mn–Mn pairs at 3.38 Å, none of the Cr–Mn pairs at 3.38 Å, none of the Cr–Cr pairs at 3.38 Å and half of the Cr–Mn pairs at 5.31 Å", "energy_meV_per_magnetic_atom": 12.6}, {"order": "spins opposed in none of the Mn–Mn pairs at 3.38 Å, none of the Cr–Mn pairs at 3.38 Å, none of the Cr–Cr pairs at 3.38 Å and all of the Cr–Mn pairs at 5.31 Å", "energy_meV_per_magnetic_atom": 30}, {"order": "spins opposed in all of the Mn–Mn pairs at 3.38 Å, half of the Cr–Mn pairs at 3.38 Å, none of the Cr–Cr pairs at 3.38 Å and half of the Cr–Mn pairs at 5.31 Å", "energy_meV_per_magnetic_atom": 73}, {"order": "Cr opposed to Mn (spins opposed in none of the Mn–Mn pairs at 3.38 Å, all of the Cr–Mn pairs at 3.38 Å, none of the Cr–Cr pairs at 3.38 Å and all of the Cr–Mn pairs at 5.31 Å)", "energy_meV_per_magnetic_atom": 104}]}, "ground_state": {"method": "r²SCAN+rVV10", "program": "dft", "energy_above_hull_meV_per_atom": 58}, "notes_on_the_results": {"notes": ["By their coarse meshes of k-points, the list's energies can be several meV off.", "This is the lowest state found from 17 collinear starts. The list's distances and energies, per Mn or Cr atom, are from rougher runs with fewer k-points, on the structure relaxed from parallel spins. With the two compared states relaxed and with the full k-points, the best other state of short period (spins opposed in none of the Mn–Mn pairs at 3.38 Å, none of Cr–Mn at 3.38 Å, none of Cr–Cr at 3.38 Å and all of Cr–Mn at 5.31 Å) lies 28 meV per Mn or Cr atom higher. An order that turns over less often, as with two layers up and two down, or unevenly, as with one spin in four, lies closer to parallel spins, at +12.2 meV per Mn or Cr atom with the full k-points, but isn't counted as the best other state. The list leaves out further states, from +55 up."]}}